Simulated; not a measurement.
{"formula": "ZrO2", "space_group": "P2_1/c", "property": "point defect", "of": {"defect": "C on Zr's site"}, "method": {"name": "DD-RSH-CAM supercell at one k-point, with the atoms relaxed from where r²SCAN left them after a search in PBEsol, and corrected for its size, with r²SCAN's changes of energy in a larger supercell of 144 atoms", "program": "VASP 6.6.1, with our DFT code for the band gap and the permittivities, and pydefect 0.10.1 for the correction", "known_error": "This sort of defect wasn't checked systematically, but donors' levels deeper than 0.1 eV were 0.4 eV from measured ones on average, and anion vacancies' 0.2 eV; those tests had no larger supercell and no relaxation in the hybrid. This method failed a later check on impurities of many sorts, though it would have passed without the cases in Ge. It missed 6 of 24 measured levels, and we allowed at most a fifth. With each missed one put at a band edge, it was off by 19% of the gap on average, and a guess of mid-gap by 28%. That leaves out 82 more, which it hadn't settled or hadn't been run for. Of the 17 in hosts other than Ge it missed 3, and was off by 14%, against that guess's 25%."}, "notes": ["Charges from +4 to −4 were calculated, in a supercell of 72 atoms whose images lie 9.6 Å apart. There, at one mean-value k-point, away from Γ, VASP relaxed 97 defect structures with PBEsol, and then, with r²SCAN, the best at each charge that the defect held. A relaxation stops, often at its first step in the second functional, once it is predicted to gain under 4 meV more in the first or 8 meV in the second, and that gain is counted. One that runs out of steps may have up to 50 meV left. The size correction (after Kumagai and Oba) uses a static permittivity of 17 to 23 by axis.", "The remaining notes are on the crystal's structure and ground state.", "The gap in r²SCAN is typically 20 to 30% too narrow, by our tests."], "caution": "Some of these results are doubtful; see the notes after them.", "structure": {"cell": {"a": 5.154, "b": 5.225, "c": 5.332, "beta": 99.41}, "sites": [["Zr", "4e", 0.2239, 0.0422, 0.2903], ["O", "4e", 0.0503, 0.7427, 0.5222], ["O", "4e", 0.4313, 0.1674, 0.6551]], "relaxed_in": "r²SCAN", "starting_structure": "a measured one from the Crystallography Open Database"}, "values": {"host_band_gap_eV": 6.27, "stable_charges": [4, 1, 0, -2, -3], "transition_levels": [{"charges": "+4/+1", "above_valence_band_eV": 1.35, "below_conduction_band_eV": 4.93}, {"charges": "+1/0", "above_valence_band_eV": 1.64, "below_conduction_band_eV": 4.64}, {"charges": "0/-2", "above_valence_band_eV": 5.17, "below_conduction_band_eV": 1.11}, {"charges": "-2/-3", "above_valence_band_eV": 5.54, "below_conduction_band_eV": 0.73}], "capture_of_a_carrier": {"charge_before": 1, "captures": "electron", "zero_phonon_line_eV": 4.64, "relaxation_energy_eV": 1.48, "mean_phonon_energy_meV": 62, "huang_rhys_factor": 24.0, "classical_barrier_to_nonradiative_capture_eV": 1.69, "emission_peak_if_radiative_eV": 3.16, "emission_width_at_300_K_eV": 0.78}}, "ground_state": {"method": "r²SCAN", "program": "our DFT code", "energy_above_hull_meV_per_atom": 0, "magnetic_order": "none"}, "notes_on_the_results": {"notes": ["VASP then relaxed the perfect cell and ten of the defect's structures in DD-RSH-CAM, on the same lattice. The perfect cell's atoms moved by up to 0.05 Å, which gained 0.12 eV, and the defect's structures were given the same moves beforehand. The valence-band top is the perfect cell's highest level, moved by r²SCAN's step from its k-point to the true top. The gap of 6.27 eV is DD-RSH-CAM's by our DFT code on r²SCAN's structure, plus the 0.11 eV by which relaxing widened it at the cell's k-point. DD-RSH-CAM's share of exact exchange falls from 100% at short range to 21% at long range, which is the inverse of the crystal's electronic permittivity, and is half way between at 0.3 Å. Where a band edge is made of d levels whose shell isn't full, DD-RSH-CAM's gap can be far too wide: by 1 to 3 eV in the monoxides from MnO to NiO (Liu et al., 2020, J. Phys.: Condens. Matter 32, 015502). In our tests it is 0.7 eV too wide in TiO₂, whose shell is empty, and in LiCoO₂, whose cobalt has no moment, it is 6.5 eV where HSE06 gives 4.2.", "With r²SCAN, VASP also relaxed the states that are stable or nearly so in a larger supercell, of 144 atoms whose images lie 12.5 Å apart, and corrected them likewise. That changed their energies by +0.17 eV at +4, +0.35 eV at +3, +0.18 eV at +2, +0.08 eV at +1, +0.09 eV at 0, +0.09 eV at −1, +0.16 eV at −2, +0.10 eV at −3 and +0.14 eV at −4. DD-RSH-CAM wasn't run in that cell, and its energies at those charges are given the same changes.", "As the Fermi level rises through the gap, the defect's charge goes from +4 to +1, then 0, then −2, then −3. (+4/+1) lies 1.35 eV above the valence-band top and 4.93 eV below the conduction-band bottom. It takes more than one electron at once (negative U), and there the charge +3 lies 0.11 eV higher and +2 lies 0.16 eV higher. (+1/0) lies 1.64 eV above the valence-band top and 4.64 eV below the conduction-band bottom. (0/−2) lies 5.17 eV above the valence-band top and 1.11 eV below the conduction-band bottom. It takes more than one electron at once (negative U), and there the charge −1 lies 0.22 eV higher. (−2/−3) lies 5.54 eV above the valence-band top and 0.73 eV below the conduction-band bottom.", "Counting from the valence-band top, the study from r²SCAN's energies, in HSE06's gap of 5.2 eV, has (+4/+1) unsettled at 0.48 eV; (+1/0) at 0.93 eV; (0/−2) at 4.28 eV; (−2/−3) at 4.64 eV. That puts (+1/0) 4.28 eV, (0/−2) 0.93 eV and (−2/−3) 0.57 eV below HSE06's conduction-band bottom. That study's energy at a charge of +1 isn't plain r²SCAN's, whose self-interaction tends to spread a carrier. The trapped hole's energy is taken from its orbital, as calculated in the same structure without that carrier.", "At a charge of 0, it has 3 O at 1.28 Å, where Zr had 7 O at 2.05 to 2.28 Å (of which 4 O are now 3.16 to 3.47 Å away), and lies 1.3 Å off the site. At a charge of +1, with one unpaired electron and 70% of the atoms' spin on one O, it has 3 O at 1.28 Å, where Zr had 7 O at 2.05 to 2.28 Å (of which 4 O are now 3.15 to 3.46 Å away), and lies 1.3 Å off the site. At a charge of −2, it has 2 O at 1.29 Å, where Zr had 7 O at 2.05 to 2.28 Å (of which 5 O are now 2.57 to 3.85 Å away), and lies 1.6 Å off the site. At a charge of −3, with one unpaired electron and 66% of the atoms' spin on one C and one Zr, it has 2 O at 1.35 Å, where Zr had 7 O at 2.05 to 2.28 Å (of which 5 O are now 2.77 to 4.37 Å away), and lies 2.0 Å off the site. At a charge of +4, it has 3 O at 1.28 Å, where Zr had 7 O at 2.05 to 2.28 Å (of which 4 O are now 2.39 to 3.30 Å away), and lies 1.3 Å off the site, and one O atom has moved 1.8 Å off its site, and two O have formed a bond of 1.41 Å.", "At a charge of +2 it can rearrange, but the best such structure that was found misses being stable by 0.16 eV where it comes nearest: it has 3 O at 1.28 Å, where Zr had 7 O at 2.05 to 2.28 Å (of which 4 O are now 2.79 to 3.45 Å away), and lies 1.4 Å off the site, and one O atom has moved 1.2 Å off its site, and two O have formed a bond of 1.46 Å.", "The defect's own relaxation in DD-RSH-CAM gained 0.17 eV at +4, 0.16 eV at +3, 0.12 eV at +2, 0.12 eV at +1, 0.10 eV at 0, 0.07 eV at −1, 0.12 eV at −2, 0.12 eV at −3 and 0.14 eV at −4. With self-interaction taken out, the study in r²SCAN traps a hole 0.93 eV from the valence-band top, at a charge of +1. Methods can differ by half an eV or more on such a carrier, even on one structure.", "At a charge of +1 the defect can capture an electron from the conduction-band bottom, which frees 4.64 eV. The atoms then move, by 2.5 amu^½ Å in mass-weighted distance, and give 1.48 eV to phonons, so the emission peaks at 3.16 eV. Of that relaxation, 0.28 eV is the correction for the cell's size, mostly for the ions' polarisation beyond it. The motion and its forces are only those within the cell. By the forces that set off that motion, the phonons' mean energy is 62 meV, and so the Huang–Rhys factor is 24. That makes the band 0.71 eV wide at half its height in the cold, and 0.78 eV at 300 K. The two states' parabolas cross 1.7 eV up, which is the classical barrier to capture without light. Any error in DD-RSH-CAM's gap passes into these energies. Stiff modes rule the phonons' mean energy, so the Huang–Rhys factor is a lower bound. This hybrid's light wasn't checked against measurement.", "At a charge of −3 it has moved so far that it is really an interstitial beside a vacancy. An electron that might trap itself beside it wasn't sought. This C has no valence electron left to give once the defect's charge is 0, so at +4 the further holes are on the host's atoms. Only the nearest neighbours are listed, so longer bonds may be left out.", "In the study in r²SCAN, the last hole at a charge of +4 is bound hardly more deeply, if at all, than one that traps itself in the perfect crystal, which gains 0.38 eV with its self-interaction avoided. So it may belong or pass to the host, and that charge may not be stable.", "The functionals r²SCAN, HSE06 and DD-RSH-CAM agree that this defect can turn positive (a donor level) or negative (an acceptor level), but not on its charges: in r²SCAN and DD-RSH-CAM it is stable at a charge of +4, +1, 0, −2 and −3; in HSE06 at +4, +2, +1, 0, −2 and −3. A level counts here however deep it is, and needn't dope the crystal. Further charges may be stable in r²SCAN. Of the levels that can be compared, (+1/0) differs most: r²SCAN, HSE06 and DD-RSH-CAM put it 18%, 15% and 26% of the way up their gaps, and differ by 11% of the gap. Levels that aren't settled in r²SCAN are left out of this comparison, and the functionals may differ more on those. These results aren't independent: each hybrid starts from r²SCAN's structures and spins and tries no other charge, and r²SCAN takes HSE06's band edges.", "Across a series of dopants on Zr's site in this crystal, r²SCAN, HSE06 and DD-RSH-CAM mostly agree on the trend of the levels that all three give as values. Among 13 dopants, 30 pairs of those levels have the same charges and lie at least 5% of the gap apart in some functional, and all three put 29 of these pairs in the same order. That leaves out any level that one of them doesn't settle, on which they may agree less. On whether a dopant can turn positive, negative, both or neither anywhere in the gap, they agree for 10 of the 10 whose stable charges all three give."]}, "run_times": {"this_property": ["Our DFT code, r²SCAN DFPT permittivity and Born charges with their ground state (12 atoms, 72 k-points, further k-points of its own for the field's response): 9 s on 16 vCPUs (Intel Xeon).", "Our DFT code, RPA@r²SCAN dielectric matrix at one q-point with its ground state (12 atoms, 4 k-points, 1,272 empty bands, 150 eV screening cutoff): 15 s on 16 vCPUs (AMD EPYC).", "Our DFT code, DD-RSH-CAM single point (12 atoms, 40 k-points): 30 s on 16 vCPUs (Intel Xeon).", "Our DFT code, DD-RSH-CAM's screened stand-in single point with band energies (12 atoms, 40 k-points, bands at 5 k-points): 45 s on 16 vCPUs (AMD EPYC).", "Our DFT code, r²SCAN single point (12 atoms, 72 k-points): 8 s on 4 vCPUs (AMD EPYC).", "Our DFT code, HSE06 single point with band energies (12 atoms, 40 k-points, bands at 5 k-points): 29 s on 16 vCPUs (AMD EPYC).", "Our DFT code, r²SCAN single point with band energies (12 atoms, 126 k-points, bands at 4 k-points): 7 s on 4 vCPUs (AMD EPYC).", "Our DFT code, r²SCAN DFPT Γ-point phonons, permittivity and Born charges with their ground state (12 atoms, 72 k-points, further k-points of its own for the field's response): 28 s on 16 vCPUs (Intel Xeon).", "pydefect, finite-size charge corrections, 127 runs: 1 to 5 s each on 4 vCPUs (AMD EPYC), summing to 4.8 min.", "Its runs, timed or not, include those on the perfect crystal, and the semilocal search for the defect's structures."]}}